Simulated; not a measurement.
{"property": "formation energy and charge levels of a defect in a 2D semiconductor or insulator", "host": "monolayer GeS (puckered)", "formula": "GeS", "defect": "an adatom of Pd", "symbol": "Pd_ad", "series": ["Adatoms on monolayer GeS, with what is put in changing", "Monolayers with Pd as an adatom, with the host changing"], "method": "Plane-wave PAW DFT in our DFT code, on a free-standing monolayer that repeats only in its plane, with no symmetry and no vibrations. r²SCAN+rVV10 made 119 rough relaxations in a cell of 48 sites at one k-point, from different sites, remade bonds, random moves and net spins, and from the lowest neutral shapes among 120 relaxations in a learned potential. The search had no starts from the learned potential PET-MAD. In 3,051 other cases its starts gave a neutral form over 0.1 eV (4% of a typical gap) below the other first starts' in 1.0%, and such a form of another defect in 2.4%. That test covered only neutral states. r²SCAN+rVV10 relaxed the lowest few at each charge in the main cell of 100 sites at Γ, and HSE06, which has no dispersion here, relaxed the lowest few of those, and each charge's shape at the next. r²SCAN+rVV10 also tried HSE06's lowest. rev-vdW-DF2 relaxed only r²SCAN+rVV10's lowest, or failing that HSE06's. Each of these three functionals has its own lattice, which is held. Forces were brought under 0.025 eV/Å. The charges from −2 to +2 were tried. The screened hybrid is a single point on HSE06's structure. It is r²SCAN with a share of exact exchange that follows the sheet's calculated screening, from 12% at short range to 100% at long range. Spin–orbit coupling is only in the values that name it, which are single points with any moment along the normal. Each listed charge's lowest state in the main cell was tested by our DFT code's search for lower electronic states. A charged cell is corrected to a lone defect by our own form of the dielectric-slab correction (after Komsa and others, Phys. Rev. X 4, 031044), with r²SCAN+rVV10's static polarisabilities and the far atoms' potentials.", "lab_check_and_known_error": "This kind missed its lab check for levels, sites and ionisation energies, and passed it for the type of doping. The levels were measured by tunnelling in Mo and W dichalcogenides on substrates, while these sheets are free, and are themselves uncertain by 0.1 to 0.35 eV. With spin–orbit shifts added, HSE06's one-electron levels missed 21 measured depths by 0.30 eV on average (14% of the gap, against a mark of 10%), mostly by being shallower, and ordered 87% of clearly different pairs rightly. Its charge transition levels missed 12 by 0.29 eV (15%), the screened hybrid's by 0.27 (14%), and both ordered only 55% rightly. HSE06 had the measured type of doping in 24 of 26 cases, and the site, shape or spin in 10 of 14, some of them measured on thicker crystals, and two hosts' ionisation energies missed by 3% on average. Before doubtful measurements were set aside those were 25 of 29, 10 of 15 and, for three hosts, 6%. No formation energy was checked against a measurement. In r²SCAN+rVV10, and mostly in Mo and W dichalcogenides, a cell about twice as large moved formation energies and levels by 0.02 eV on average (under 1% of the mean energy or gap), though a shallow carrier's can move by 0.2. In that functional VASP repeated 49 formation energies to 0.02 eV on average (0.7% of their mean size), and 99 levels to under 0.01 eV (0.3% of the gap). In 59 cases from across this kind, a search with three times the starts found an HSE06 state that was over 0.1 eV lower (4% of a typical gap) at 10 of 195 charges, by up to 0.85 eV, though at none in a Mo or W dichalcogenide.", "definitions": "A defect counts as named while its guests stay near their sites and no other atom leaves its own by most of a bond. Other defects of the same atoms, such as swaps, weren't searched in full. Charge transition levels are thermodynamic, between the lowest shapes and spins found at each charge, and include the weakly screened energy of charging a sheet in vacuum. Of the band gaps, only the screened hybrid's and G₀W₀'s have that energy too, so a level just beyond another method's edge (a negative depth) can be inside a free sheet's gap. The screened hybrid's depths can be a few tenths of an eV too large, as its gap is mostly wider than G₀W₀'s and lacks spin–orbit coupling. A substrate or a dielectric would narrow the gap, and make donors and acceptors shallower. A carrier spreads over the cell if its mean weight on the outer half of the atoms is over 60% of that on all. A charge that is only such a carrier isn't counted, and a method that doesn't hold a charge has no value for its levels. A defect that is positive at mid-gap acts as a donor, and one that is negative as an acceptor, while a neutral one may still be a deep trap. There two charges are given where a level lies within 0.1 eV, and a neutral defect's spread carrier counts as given up. The screening length is 2π times the in-plane polarisability. One-electron levels are Kohn–Sham eigenvalues above that method's valence band, aligned by the far atoms with no charge correction. They're among the ten bands on either side of the last filled one, less those that spread over the cell. Without spin or spin–orbit coupling each holds two electrons. HSE06's solid reservoirs have r²SCAN+rVV10's cells, which are scaled to its own minimum unless they hold layers, chains or molecules. In a limit that is rich in one of the host's elements, the monolayer sets the other's, and no further compound is considered. A method in which the monolayer is unstable against its elements has no such limits. Heights count from the bent sheet, and nearest atoms are in Å from the defect's middle, with z along the normal. Moments are Hirshfeld's. A small v is a vacancy.", "notes": ["HSE06 suits metals poorly, so its formation energies that rest on metallic Pd are less sure, though the levels don't rest on that. In HSE06, r²SCAN+rVV10 and rev-vdW-DF2 that metal has a cohesion of about 3.0, 4.4 and 4.0 eV an atom.", "Pd_ad(+2) fits the model of its charge poorly, so its correction is less sure.", "Pd_ad(-1) ended with another shape in rev-vdW-DF2 than it started with.", "Pd_ad(-2) bends or strains the whole cell, so its energy depends on the cell's size.", "Pd_ad(-2) fits the model of its charge poorly, so its correction is less sure.", "In HSE06 the charge +1 is stable over less than 0.15 eV, which is within the method's error.", "In HSE06 and the screened hybrid the charge -1 is stable over less than 0.15 eV, which is within the method's error."], "host_values": {"lattice_constants_Å": {"HSE06": [3.543, 4.653], "r²SCAN+rVV10": [3.533, 4.606], "rev-vdW-DF2": [3.67, 4.376]}, "bonds_in_HSE06_Å": {"Ge–S": [2.4, 2.41]}, "band_gap_eV": {"HSE06": 2.46, "screened hybrid": 3.46, "r²SCAN+rVV10": 1.98, "rev-vdW-DF2": 1.65, "r²SCAN+rVV10 with spin–orbit coupling": 1.96, "G₀W₀ from r²SCAN, on HSE06's structure": 3.44}, "valence_band_from_the_vacuum_eV": {"HSE06": -5.59, "screened hybrid": -6.14, "r²SCAN+rVV10": -5.34, "rev-vdW-DF2": -5.16, "r²SCAN+rVV10 with spin–orbit coupling": -5.34}, "static_screening_length_in_r²SCAN+rVV10_Å": 34.8, "carriers_trapped_by_the_perfect_sheet": {"about": "In the same cells and methods, the sheet with no defect was searched for a pair of holes or of electrons that traps itself, from joined atoms and broken bonds, and in HSE06 for a single carrier, from a few distortions. A positive depth means that they are lower trapped than in the band, and a negative one that the state is metastable. No barrier to trapping was calculated, and none of this was checked against a measurement.", "states": [{"carriers": "an electron", "structure_in_HSE06": "No bond is made or broken. The sheet bends by 0.1 Å across the cell. The largest moment is 0.28 μB, on Ge.", "transition": "(0/-1)", "below_the_conduction_band_eV": {"HSE06": -0.33, "screened hybrid": 0.19}}, {"carriers": "two electrons", "structure_in_HSE06": "One S lies 0.87 Å outwards and 0.64 Å sideways from a site of S, with 2 Ge at 2.31 Å. From it, that site's other neighbours are 1 Ge at 3.06 Å. Of the host's atoms, these have drawn apart: Ge–S from 2.41 to 3.12 Å and Ge–S from 2.41 to 3.13 Å. The sheet bends by 0.4 Å across the cell.", "transition": "(0/-2)", "below_the_conduction_band_eV": {"HSE06": -0.29, "screened hybrid": 0.2, "r²SCAN+rVV10": -0.5}}, {"carriers": "a hole", "structure_in_HSE06": "No bond is made or broken. The sheet bends by 0.2 Å across the cell. The largest moment is 0.40 μB, on Ge.", "transition": "(+1/0)", "above_the_valence_band_eV": {"HSE06": -0.45, "screened hybrid": 0.01}}, {"carriers": "two holes", "structure_in_HSE06": "One S lies 0.40 Å outwards and 1.13 Å sideways from a site of S, with 3 Ge at 2.27, 2.50 and 2.58 Å. From it, that site's other neighbours are 1 Ge at 4.03 Å. The sheet bends by 0.5 Å across the cell.", "transition": "(+2/0)", "above_the_valence_band_eV": {"HSE06": -0.61, "screened hybrid": -0.24, "r²SCAN+rVV10": -0.97}}]}, "formation_energy_eV_per_formula_unit": {"HSE06": -0.44, "r²SCAN+rVV10": -0.32, "rev-vdW-DF2": -0.46}}, "formation_energy_when_neutral_eV": {"from fcc Pd": {"HSE06": 0.32, "r²SCAN+rVV10": 0.9, "rev-vdW-DF2": 0.94}}, "energy_released_as_the_free_neutral_atom_joins_the_sheet_eV": {"HSE06": 2.64, "r²SCAN+rVV10": 3.52, "rev-vdW-DF2": 3.09}, "charge_with_the_Fermi_level_at_mid_gap": {"HSE06": "0", "screened hybrid": "0", "r²SCAN+rVV10": "0", "rev-vdW-DF2": "0"}, "charges_stable_within_the_gap": {"HSE06": [1, 0, -1, -2], "screened hybrid": [1, 0, -1, -2]}, "charge_transition_levels": [{"transition": "(+2/+1)", "from_the_vacuum_eV": {"HSE06": -6.15, "screened hybrid": -6.27, "r²SCAN+rVV10": -6.12, "rev-vdW-DF2": -5.55, "r²SCAN+rVV10 with spin–orbit coupling": -6.12}, "above_the_valence_band_eV": {"HSE06": -0.56, "screened hybrid": -0.13, "r²SCAN+rVV10": -0.78, "rev-vdW-DF2": -0.39, "r²SCAN+rVV10 with spin–orbit coupling": -0.78}, "below_the_conduction_band_eV": {"HSE06": 3.01, "screened hybrid": 3.59, "r²SCAN+rVV10": 2.76, "rev-vdW-DF2": 2.05, "r²SCAN+rVV10 with spin–orbit coupling": 2.74}, "notes_on_the_results": {"caution": ["In HSE06 and the screened hybrid the perfect sheet's own level for trapped holes is deeper than this one or within 0.2 eV of it, so in this step the defect holds them little better, if at all."]}}, {"transition": "(+1/0)", "from_the_vacuum_eV": {"HSE06": -5.48, "screened hybrid": -5.58, "r²SCAN+rVV10": -5.51, "rev-vdW-DF2": -5.38, "r²SCAN+rVV10 with spin–orbit coupling": -5.51}, "above_the_valence_band_eV": {"HSE06": 0.11, "screened hybrid": 0.57, "r²SCAN+rVV10": -0.18, "rev-vdW-DF2": -0.23, "r²SCAN+rVV10 with spin–orbit coupling": -0.17}, "below_the_conduction_band_eV": {"HSE06": 2.34, "screened hybrid": 2.89, "r²SCAN+rVV10": 2.16, "rev-vdW-DF2": 1.88, "r²SCAN+rVV10 with spin–orbit coupling": 2.13}}, {"transition": "(0/-1)", "from_the_vacuum_eV": {"HSE06": -3.51, "screened hybrid": -3.63, "r²SCAN+rVV10": -3.67, "rev-vdW-DF2": -3.7, "r²SCAN+rVV10 with spin–orbit coupling": -3.68}, "above_the_valence_band_eV": {"HSE06": 2.08, "screened hybrid": 2.52, "r²SCAN+rVV10": 1.66, "rev-vdW-DF2": 1.45, "r²SCAN+rVV10 with spin–orbit coupling": 1.66}, "below_the_conduction_band_eV": {"HSE06": 0.38, "screened hybrid": 0.95, "r²SCAN+rVV10": 0.32, "rev-vdW-DF2": 0.2, "r²SCAN+rVV10 with spin–orbit coupling": 0.3}}, {"transition": "(-1/-2)", "caution": "Some of these results are doubtful; see the notes after them.", "from_the_vacuum_eV": {"HSE06": -3.47, "screened hybrid": -3.52, "r²SCAN+rVV10": -3.47, "rev-vdW-DF2": -3.57, "r²SCAN+rVV10 with spin–orbit coupling": -3.47}, "above_the_valence_band_eV": {"HSE06": 2.12, "screened hybrid": 2.62, "r²SCAN+rVV10": 1.87, "rev-vdW-DF2": 1.58, "r²SCAN+rVV10 with spin–orbit coupling": 1.87}, "below_the_conduction_band_eV": {"HSE06": 0.34, "screened hybrid": 0.84, "r²SCAN+rVV10": 0.11, "rev-vdW-DF2": 0.07, "r²SCAN+rVV10 with spin–orbit coupling": 0.09}, "notes_on_the_results": {"caution": ["At the charge -2 the same atoms were 1.2 eV lower as another defect, in r²SCAN+rVV10's rough search, though against the neutral state the counted one then gained most of that in the main cell."]}}], "agreement_of_the_methods": "HSE06, r²SCAN+rVV10 and rev-vdW-DF2 agree on the sign of the formation energy from the elements, and span 0.62 eV, or 66% of the largest. HSE06, screened hybrid, r²SCAN+rVV10 and rev-vdW-DF2 agree on its charge at mid-gap. From the vacuum, the 4 functionals' (+2/+1) levels span 0.72 eV, or 29% of HSE06's gap. From the vacuum, the 4 functionals' (+1/0) levels span 0.20 eV, or 8% of HSE06's gap. From the vacuum, the 4 functionals' (0/-1) levels span 0.19 eV, or 8% of HSE06's gap. From the vacuum, the 4 functionals' (-1/-2) levels span 0.10 eV, or 4% of HSE06's gap.", "states": [{"charge": 2, "method": "HSE06", "net_spin_μB": 0, "structure": "One Pd lies 0.49 Å beyond the sheet's outer plane of atoms, in a hollow, with 2 S at 2.33 and 2.36 Å and 2 Ge at 2.35 Å. Of the host's atoms, these have drawn together: Ge–S from 3.54 to 2.48 Å. Of the host's atoms, these have drawn apart: Ge–S from 2.41 to 3.34 Å. The sheet bends by 0.4 Å across the cell.", "Bader_charges_e": ["Pd +0.02"], "one_electron_levels_in_the_gap_eV": {"HSE06": ["1.24: empty, 43% on S, 40% on Ge, 16% on Pd", "2.13: empty, 58% on Ge, 35% on S, 7% on Pd", "2.39: empty, 65% on Ge, 30% on S"], "r²SCAN+rVV10 with spin–orbit coupling": ["0.69 (×2): empty", "1.63 (×2): empty", "1.85 (×2): empty"]}, "charge_correction_eV": 2.61, "nearest_atoms": ["Pd 0.00 0.00 1.53", "S 0.12 2.17 0.68", "Ge -2.17 -0.14 0.65", "Ge 2.05 -0.85 0.74", "S 0.30 -2.32 1.19", "S 1.92 -0.13 -1.46", "Ge 0.17 1.57 -1.70", "S -1.78 0.06 -1.60"], "next_states_found": [{"higher_by_eV": {"HSE06": 0.45}, "net_spin_μB": 2, "structure": "One Pd lies 1.07 Å beyond the sheet's outer plane of atoms, in a hollow, with 1 S at 2.35 Å and 2 Ge at 2.47 Å. The sheet bends by 0.3 Å across the cell."}]}, {"charge": 1, "method": "HSE06", "net_spin_μB": 1, "structure": "One Pd lies 1.11 Å beyond the sheet's outer plane of atoms, in a hollow, with 1 S at 2.34 Å and 2 Ge at 2.43 and 2.56 Å.", "largest_moments_μB": ["Pd 0.53", "Ge 0.14", "S 0.10", "S 0.06"], "Bader_charges_e": ["Pd +0.04"], "one_electron_levels_in_the_gap_eV": {"HSE06": ["2.25: up, empty, 52% on Ge, 33% on S, 15% on Pd", "0.91: down, empty, 47% on Pd, 30% on S, 23% on Ge", "2.32: down, empty, 57% on Ge, 34% on S, 9% on Pd"], "r²SCAN+rVV10 with spin–orbit coupling": ["0.23: empty", "1.70: empty", "1.78: empty"]}, "charge_correction_eV": 0.69, "nearest_atoms": ["Pd 0.00 0.00 2.32", "S -0.07 1.82 0.85", "Ge 1.47 -1.39 0.98", "Ge -1.84 -1.43 1.25", "S -0.14 -3.05 0.78"], "next_states_found": [{"higher_by_eV": {"HSE06": 0.32}, "net_spin_μB": 1, "structure": "One Pd lies 0.63 Å beyond the sheet's outer plane of atoms, in a hollow, with 2 Ge at 2.36 and 2.42 Å and 2 S at 2.39 and 2.41 Å. Of the host's atoms, these have drawn apart: Ge–S from 2.41 to 3.16 Å. The sheet bends by 0.2 Å across the cell."}]}, {"charge": 0, "method": "HSE06", "net_spin_μB": 0, "structure": "One Pd lies 1.08 Å beyond the sheet's outer plane of atoms, in a hollow, with 1 S at 2.33 Å and 2 Ge at 2.43 Å.", "Bader_charges_e": ["Pd -0.17"], "one_electron_levels_in_the_gap_eV": {"HSE06": ["0.02: filled, 36% on S, 33% on Ge, 31% on Pd", "0.07: filled, 45% on S, 30% on Ge, 25% on Pd"], "r²SCAN+rVV10 with spin–orbit coupling": ["0.01 (×2): filled", "0.12 (×2): filled"]}, "nearest_atoms": ["Pd 0.00 0.00 2.44", "S 0.00 1.85 1.02", "Ge 1.62 -1.47 1.40", "Ge -1.62 -1.47 1.39", "S 0.00 -3.14 0.88"], "next_states_found": [{"higher_by_eV": {"HSE06": 0.1}, "net_spin_μB": 0, "structure": "One S lies 1.08 Å outwards and 0.79 Å sideways from a site of S, with 1 Pd at 2.32 Å and 2 Ge at 2.38 Å. From it, that site's other neighbours are 1 Ge at 3.39 Å. One Pd lies 0.35 Å beyond the sheet's outer plane of atoms, in a hollow, with 1 S at 2.32 Å and 3 Ge at 2.36, 2.45 and 2.75 Å. The sheet bends by 0.4 Å across the cell."}]}, {"charge": -1, "method": "HSE06", "net_spin_μB": 1, "structure": "One S lies 1.23 Å outwards and 0.99 Å sideways from a site of S, with 2 Ge at 2.37 Å and 1 Pd at 2.37 Å. From it, that site's other neighbours are 1 Ge at 3.70 Å. One Pd lies 0.62 Å outwards and 1.27 Å sideways from a site of S, with 1 S at 2.37 Å and 3 Ge at 2.43, 2.46 and 2.50 Å. Of the host's atoms, these have drawn apart: Ge–S from 2.41 to 2.93 Å. The sheet bends by 0.5 Å across the cell.", "largest_moments_μB": ["Pd 0.18", "Ge 0.17", "S 0.15", "Ge 0.14", "Ge 0.10"], "Bader_charges_e": ["S -0.87", "Pd -0.34"], "one_electron_levels_in_the_gap_eV": {"HSE06": ["0.96: up, filled, 48% on Ge, 36% on S, 17% on Pd", "0.12: down, filled, 45% on S, 35% on Ge, 21% on Pd", "1.79: down, empty, 48% on Ge, 33% on S, 18% on Pd"], "r²SCAN+rVV10 with spin–orbit coupling": ["0.04: filled", "0.14: filled", "0.83: filled", "1.29: empty"]}, "charge_correction_eV": 0.66, "nearest_atoms": ["S 0.11 1.07 2.56", "Pd -0.22 -1.14 1.78", "Ge 0.02 -0.77 -0.64", "Ge -1.97 1.93 1.85", "Ge 2.18 1.97 1.87", "Ge -1.55 -3.03 1.01", "Ge 1.58 -2.82 1.29", "S 1.84 2.44 -0.47", "S -1.63 2.45 -0.48", "S -3.40 -0.06 1.17", "S 3.58 0.00 1.30", "S 1.87 -2.27 -1.00", "S -1.74 -2.37 -1.24", "S 0.09 -4.70 0.85"], "next_states_found": [{"higher_by_eV": {"HSE06": 0.02}, "net_spin_μB": 1, "structure": "One S lies 1.22 Å outwards and 0.99 Å sideways from a site of S, with 2 Ge at 2.36 Å and 1 Pd at 2.38 Å. From it, that site's other neighbours are 1 Ge at 3.66 Å. One Pd lies 0.66 Å outwards and 1.27 Å sideways from a site of S, with 1 S at 2.38 Å and 3 Ge at 2.45 and 2.47 (×2) Å. The sheet bends by 0.5 Å across the cell."}, {"higher_by_eV": {"HSE06": 0.38}, "net_spin_μB": 1, "structure": "One Pd lies 1.13 Å beyond the sheet's outer plane of atoms, in a hollow, with 1 S at 2.34 Å and 2 Ge at 2.42 Å. The sheet bends by 0.4 Å across the cell."}]}, {"charge": -2, "method": "HSE06", "net_spin_μB": 0, "structure": "One S lies 1.37 Å outwards and 1.19 Å sideways from a site of S, with 2 Ge at 2.37 Å and 1 Pd at 2.38 Å. From it, that site's other neighbours are 1 Ge at 4.02 Å. One Pd lies 0.48 Å outwards and 0.95 Å sideways from a site of S, with 1 S at 2.38 Å and 3 Ge at 2.43 and 2.45 (×2) Å. Of the host's atoms, these have drawn apart: Ge–S from 2.41 to 3.16 Å (×2). The sheet bends by 0.6 Å across the cell.", "Bader_charges_e": ["S -0.89", "Pd -0.47"], "one_electron_levels_in_the_gap_eV": {"HSE06": ["0.02: filled, 42% on Ge, 41% on S, 18% on Pd", "0.05: filled, 56% on S, 36% on Ge, 9% on Pd", "0.59: filled, 52% on Ge, 34% on S, 14% on Pd"], "r²SCAN+rVV10 with spin–orbit coupling": ["0.06 (×4): filled", "0.53 (×2): filled"]}, "charge_correction_eV": 2.58, "nearest_atoms": ["S 0.00 1.07 2.87", "Pd 0.00 -1.07 1.83", "Ge 0.00 -0.97 -0.60", "Ge -2.11 1.77 2.06", "Ge 2.11 1.77 2.06", "Ge 1.53 -2.93 1.39", "Ge -1.54 -2.93 1.39", "S 1.74 2.25 -0.26", "S -1.74 2.25 -0.27", "S -3.50 -0.21 1.41", "S 3.51 -0.21 1.41", "S 1.82 -2.51 -0.94", "S -1.82 -2.51 -0.95"], "next_states_found": [{"higher_by_eV": {"HSE06": 0.96}, "net_spin_μB": 0, "structure": "One S lies 0.64 Å outwards and 0.79 Å sideways from a site of S, with 1 Pd at 2.27 Å and 2 Ge at 2.38 and 2.44 Å. From it, that site's other neighbours are 1 Ge at 3.27 Å. One Pd lies 0.30 Å beyond the sheet's outer plane of atoms, in a hollow, with 2 S at 2.27 and 2.30 Å and 3 Ge at 2.48, 2.68 and 2.81 Å. Of the host's atoms, these have drawn together: Ge–Ge from 3.54 to 2.59 Å. Of the host's atoms, these have drawn apart: Ge–S from 2.41 to 3.52 Å and Ge–S from 2.41 to 3.58 Å. The sheet bends by 0.6 Å across the cell."}, {"higher_by_eV": {"HSE06": 1.05}, "net_spin_μB": 0, "structure": "One Ge lies 1.19 Å outwards and 1.04 Å sideways from a site of Ge, with 1 Pd at 2.38 Å and 2 S at 2.41 and 2.52 Å. From it, that site's other neighbours are 1 S at 4.00 Å. One Pd lies 0.18 Å outwards and 1.20 Å sideways from a site of Ge, with 2 Ge at 2.38 and 2.40 Å and 2 S at 2.55 and 2.57 Å. Of the host's atoms, these have drawn apart: Ge–S from 2.41 to 3.44 Å. The sheet bends by 0.4 Å across the cell."}]}], "lowest_neutral_shapes_of_the_search": [{"method": "r²SCAN+rVV10, roughly, in the small cell", "above_the_lowest_eV": 0.0, "net_spin_μB": 0, "structure": "One Pd lies 1.07 Å beyond the sheet's outer plane of atoms, in a hollow, with 1 S at 2.31 Å and 2 Ge at 2.41 Å."}, {"method": "r²SCAN+rVV10, roughly, in the small cell", "above_the_lowest_eV": 0.02, "net_spin_μB": 0, "structure": "One S lies 1.11 Å outwards and 0.85 Å sideways from a site of S, with 1 Pd at 2.32 Å and 2 Ge at 2.36 and 2.38 Å. From it, that site's other neighbours are 1 Ge at 3.49 Å. One Pd lies 0.26 Å beyond the sheet's outer plane of atoms, in a hollow, with 1 S at 2.32 Å and 3 Ge at 2.36, 2.45 and 2.68 Å. The sheet bends by 0.3 Å across the cell."}, {"method": "r²SCAN+rVV10, roughly, in the small cell", "above_the_lowest_eV": 0.32, "net_spin_μB": 0, "structure": "One Pd lies 0.88 Å beyond the sheet's outer plane of atoms, in a hollow, with 2 Ge at 2.37 and 2.66 Å and 2 S at 2.39 Å."}, {"method": "r²SCAN+rVV10, roughly, in the small cell", "above_the_lowest_eV": 0.42, "net_spin_μB": 0, "structure": "One Pd lies 0.62 Å beyond the sheet's outer plane of atoms, in a hollow, with 2 S at 2.28 and 2.35 Å and 2 Ge at 2.46 Å. Of the host's atoms, these have drawn apart: Ge–S from 2.41 to 3.18 Å."}], "run_times": ["r²SCAN+rVV10 single point in our DFT code (48 atoms): 17 s on 4 vCPUs (AMD EPYC).", "r²SCAN+rVV10 rough relaxations of the search, up to eight in turn, in our DFT code, 22 runs (49 atoms): 78 to 2,459 s each on 4 vCPUs (AMD EPYC 9755).", "relaxations with a learned potential, and not DFT (49 atoms): 5 s on one shared H100.", "r²SCAN+rVV10 single point in our DFT code, 7 runs (100 to 101 atoms): 32 to 164 s each on 16 vCPUs (AMD EPYC, AMD EPYC 9755, Intel Xeon).", "r²SCAN+rVV10 relaxation in our DFT code, 17 runs (101 atoms): 108 to 547 s each on 16 vCPUs (AMD EPYC 9755, Intel Xeon 6975P-C).", "HSE06 single point in our DFT code (100 atoms): 12 s on one H200.", "HSE06 relaxation in our DFT code, 20 runs (101 atoms): 12 to 35 s each on one H100.", "HSE06 search for a lower electronic state in our DFT code, 6 runs (101 atoms): 28 to 39 s each on one H100.", "r²SCAN+rVV10 search for a lower electronic state in our DFT code, 6 runs (101 atoms): 267 to 411 s each on 16 vCPUs (AMD EPYC 9755).", "screened hybrid single point in our DFT code (100 atoms): 23 s on one H200.", "screened hybrid single point with a search for a lower electronic state in our DFT code, 5 runs (101 atoms): 35 to 103 s each on one H100.", "rev-vdW-DF2 single point in our DFT code (100 atoms): 49 s on 16 vCPUs (Intel Xeon).", "rev-vdW-DF2 relaxation with a search for a lower electronic state in our DFT code, 5 runs (101 atoms): 111 to 376 s each on 16 vCPUs (AMD EPYC 9755).", "r²SCAN+rVV10 spin–orbit single point in our DFT code (100 atoms): 9 s on one H200.", "r²SCAN+rVV10 spin–orbit single point with a search for a lower electronic state in our DFT code, 5 runs (101 atoms): 16 to 28 s each on one H100."]}